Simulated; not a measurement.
{"formula": "LaAuAl4", "space_group": "Cmcm", "property": "Mössbauer parameters", "of": {"nucleus": "197Au"}, "method": {"name": "r²SCAN", "program": "dft", "known_error": "Those of linear gold(I) were 11 to 38% too small, and those of square-planar gold(III) up to 1.9 mm/s off, most of all where the measured one is near zero."}, "notes": ["Spin–orbit coupling is left out, which can move the gradients at and beside Au. In our tests it moved some heavy elements' by next to nothing, and Bi's in Bi₂Se₃ by over half.", "The line was fitted to shifts from −1.47 to +2.45 mm/s, so one outside that range may be further off."], "values": {"sites": {"Au": {"isomer_shift_mm_per_s": null, "quadrupole_splitting_mm_per_s": 0.31, "Vzz_1e21_V_per_m2": 2.9, "asymmetry": 0.27, "Vzz_axis": "along c"}}}, "structure": {"cell": {"a": 4.324, "b": 16.132, "c": 6.858}, "sites": [["La", "4c", 0, 0.3876, 0.25], ["Au", "4c", 0, 0.7268, 0.25], ["Al", "4a", 0, 0, 0], ["Al", "4c", 0, 0.5719, 0.25], ["Al", "8f", 0, 0.1798, 0.0542]], "relaxed_in": "r²SCAN", "starting_structure": "a calculated one from the Alexandria database"}, "ground_state": {"method": "r²SCAN", "program": "dft", "energy_above_hull_meV_per_atom": 94, "magnetic_order": "none"}, "notes_on_the_results": {"notes": ["The parameters are for atoms at rest. Velocities are for the γ ray of 77.3 keV. The splitting has the sign of eQVzz, for the ground level's tabulated quadrupole moment Q of +547 mb (Stone, IAEA, INDC(NDS)-0833, 2021).", "At Au the isomer shift comes out as +5.03 mm/s.", "At Au, a coarser mesh of k-points changes the quadrupole splitting by 0.03 mm/s.", "By Löwdin's projections in the DFT code, Au's d orbitals hold 9.49 electrons, and dxy + dx²−y² − (dxz + dyz)/2 − dz² is −0.01, with z along the axis of Vzz. These counts move charge from anions to cations, so they compare only between sites with like neighbours, and to about 0.03 electron. A positive imbalance makes Vzz more positive, but uneven p orbitals, which aren't counted, often outweigh it.", "The isomer shift is against a source in Pt, from the density at the nucleus by a straight line that is fitted to the measured shifts of 12 sites. It misses those by nearly a fifth of their range, so the shift isn't given as a value."]}, "run_times": {"this_property": ["r²SCAN single point with electric field gradients (12 atoms, 750 k-points): 54 s on 4 vCPUs (Intel Xeon).", "r²SCAN single point with electric field gradients on a coarser k-mesh as a check (12 atoms, 360 k-points): 23 s on 4 vCPUs (Intel Xeon).", "r²SCAN single point (12 atoms, 360 k-points): 25 s on 4 vCPUs (AMD EPYC).", "Together these used 6.8 vCPU-minutes."]}}